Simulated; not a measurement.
{"formula": "BaZrO3", "space_group": "Pm-3m", "property": "point defect", "of": {"defect": "Zr vacancy"}, "method": {"name": "HSE06 supercell at one k-point, with the atoms held where r²SCAN left them after a search in PBEsol, and corrected for its size, with a higher spin's energy counted from its closed shell's by a second code", "program": "VASP 6.6.1, with our DFT code for the band gap and the permittivities, our DFT code for the energy of a higher spin against its closed shell, and pydefect 0.10.1 for the correction", "known_error": "This sort of defect wasn't checked systematically, but donors' levels deeper than 0.1 eV were 0.3 eV from measured ones on average, and anion vacancies' 0.5 eV. None of those checks against measurement had a state whose energy was counted from its closed shell's by a second code, as one is here."}, "notes": ["At a charge of −2 or above, the vacancy's holes can bond the anions around it in many ways. So further starting structures brought those anions together, or moved one towards the empty site. The most promising new structures, if any, were also relaxed in r²SCAN, and count where it finds them clearly lower. A still lower one isn't ruled out.", "The remaining notes are on the crystal's structure and ground state.", "The gap in r²SCAN is typically 20 to 30% too narrow, by our tests."], "caution": "Some of these results are doubtful; see the notes after them.", "structure": {"cell": {"a": 4.205}, "sites": [["Ba", "1a", 0, 0, 0], ["Zr", "1b", 0.5, 0.5, 0.5], ["O", "3c", 0, 0.5, 0.5]], "relaxed_in": "r²SCAN", "starting_structure": "a measured one from the Crystallography Open Database"}, "values": {"host_band_gap_eV": 4.69, "stable_charges": null, "transition_levels": [{"charges": "+4/+3", "above_valence_band_eV": null, "below_conduction_band_eV": null}, {"charges": "+3/0", "above_valence_band_eV": null, "below_conduction_band_eV": null}, {"charges": "0/-4", "above_valence_band_eV": 1.44, "below_conduction_band_eV": 3.25}]}, "ground_state": {"method": "r²SCAN", "program": "our DFT code", "energy_above_hull_meV_per_atom": 0, "magnetic_order": "none"}, "notes_on_the_results": {"notes": ["Charges from +4 to −4 were calculated, in a supercell of 60 atoms whose images lie 10.3 Å apart. There, at one mean-value k-point, away from Γ, VASP relaxed 55 defect structures with PBEsol, and then, with r²SCAN, the best at each charge that the defect held. A relaxation stops, often at its first step in the second functional, once it is predicted to gain under 4 meV more in the first or 8 meV in the second, and that gain is counted. One that runs out of steps may have up to 50 meV left. The size correction (after Kumagai and Oba) uses a static permittivity of 54.", "VASP then ran HSE06 on ten of the defect's structures and on the perfect cell, with the atoms held. Those are the states that were stable in r²SCAN or might become so, and the hybrid hasn't tested any other charge. The valence-band top is the perfect cell's highest level, moved by r²SCAN's step from its k-point to the true top, and the gap of 4.7 eV is HSE06's by our DFT code.", "The study in r²SCAN has these doubts. The closed shell at a charge of +2 came out unstable beside a stable open one, from whose structure it wasn't started. So a lower form or spin of it may have been missed, and its energy and levels aren't settled. The hybrid ran only on its structures, so a level beside a charge of +2 isn't settled here either.", "A hybrid can put a charge's structures and spins in another order than r²SCAN does, and tends to favour bonds between anions. So any other one that r²SCAN had relaxed was to be repeated too, if by r²SCAN's differences of energy it would come within 0.2 eV of being stable in HSE06, or within 0.8 eV where it has more such bonds than r²SCAN's choice. None came so near.", "As the Fermi level rises through the gap, the defect's charge seems to go from +4 to +3, then 0, then −4. (0/−4) lies 1.44 eV above the valence-band top and 3.25 eV below the conduction-band bottom. It takes more than one electron at once (negative U), and there the charge −1 lies 0.22 eV higher, −2 lies 0.83 eV higher and −3 lies 0.53 eV higher.", "At a charge of −4, its 6 nearest O (at first 2.10 Å away) move about 0.2 Å outwards. At a charge of 0, one O atom nearby moves 1.8 Å, and then has 2 O at 1.48 Å. At a charge of +3, with one unpaired electron and 92% of the atoms' spin on two O, one O atom nearby moves 1.9 Å, into the empty site, and then has 2 O at 1.45 Å, while one other O atom moves 1.6 Å, and 5 atoms have between them formed 3 O–O bonds of 1.35 to 1.46 Å. At a charge of +4, with two unpaired electrons and 65% of the atoms' spin on two O, one O atom nearby moves 1.9 Å, into the empty site, and then has 2 O at 1.41 to 1.44 Å, while one other O atom moves 1.8 Å, and 5 atoms have between them formed 3 O–O bonds of 1.30 to 1.44 Å.", "Where a closed shell's last filled and first empty orbitals lay close in energy and were at least partly localised, our DFT code relaxed it in r²SCAN both without spin and as a triplet. For the charge of +4, where they lay 0.36 eV apart, the triplet was then relaxed in VASP too, and there it lies 0.63 eV lower than the closed shell, and so takes its place. Our DFT code then ran HSE06 on both spins, each held at its own structure in r²SCAN. The higher spin's energy is VASP's for the closed shell plus our DFT code's difference, and its atoms' spins are our DFT code's, by Hirshfeld's partition. In HSE06 the triplet at +4 is 0.77 eV lower than the closed shell, and takes its place. No state with opposed spins and no net moment was sought.", "At a charge of +1, HSE06 leaves a force of 1.6 eV/Å, net of any in the perfect cell, on an atom of a localised state that misses being stable by 0.08 eV, so that state might gain up to some tenths of an eV by relaxing.", "Where this defect's charge is +4, +3, +2 or +1, an atom has left its site, or a carrier lies some way off, so the defect has no clear centre. The size correction's point charge is then put at whichever of several places, among the defect's parts, makes the correction largest. One point charge describes so extended a defect only roughly, so those energies and their levels are less sure.", "Each charge's spin was chosen at a k-point that splits degenerate levels, and in PBEsol unless another came close there or a triplet was run as above, so a higher one may be the true one. Only the nearest neighbours are listed, so longer bonds may be left out.", "HSE06 often makes so wide a gap too narrow, by a few tenths of an eV or, in the widest, by over 2 eV, so levels may lie further from one edge or both than is given, and one just inside the true gap may be missed.", "At one or more charges, the potentials at the distant atoms, on which the correction for the supercell's size is aligned, disagree among themselves. So that correction is unusually uncertain there, and the values that it's likeliest to spoil aren't given."]}, "run_times": {"this_property": ["Our DFT code, r²SCAN single point (5 atoms, 128 k-points): 2 s on 4 vCPUs (AMD EPYC).", "Our DFT code, HSE06 single point with band energies (5 atoms, 5×5×5 k-mesh, bands at 1 k-point): 8 s on 16 vCPUs (AMD EPYC).", "Our DFT code, r²SCAN single point with band energies (5 atoms, 256 k-points, bands at 4 k-points): 4 s on 4 vCPUs (AMD EPYC).", "Our DFT code, r²SCAN DFPT Γ-point phonons, permittivity and Born charges with their ground state (5 atoms, 128 k-points, further k-points of its own for the field's response): 17 s on 4 vCPUs (AMD EPYC).", "pydefect, finite-size charge corrections, 71 runs: 2 to 4 s each on 4 vCPUs, summing to 2.6 min.", "Our DFT code, r²SCAN relaxation of a supercell's atoms, to compare its spins, 2 runs (59 atoms, 1 k-point): 56 s (3 steps) and 18 min (spin-polarised, 10 steps) on 4 vCPUs (Intel Xeon).", "Our DFT code, HSE06 single point of a supercell, to compare its spins, 2 runs (59 atoms, 1 k-point): 1.8 min and 8.2 min (spin-polarised) on 4 vCPUs (Intel Xeon).", "Its runs, timed or not, include those on the perfect crystal, and the semilocal search for the defect's structures."]}}